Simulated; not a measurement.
{"formula": "Rb2YbMgBi2", "space_group": "P-4m2", "property": "orbital make-up of the electronic states", "method": {"name": "r²SCAN+rVV10, with Löwdin's projections of the states", "program": "our DFT code", "known_error": "In our tests on 61 crystals, our DFT code and VASP agreed within 0.05 eV on a centre and 1 point on a share nine times in ten, but another choice of orbitals often changes a share by 10 to 60% of itself, and typically moves a centre by 0.1 eV, or by 0.3 for an early metal's d and 0.7 for a metal's p."}, "notes": ["Our DFT code projects the states on free atoms' orbitals, made orthogonal by Löwdin's method, and our own script averages over energy, so counts and shares are approximate.", "A shell's centre is the mean energy of the middle 80% of its filled states, over all its element's atoms, and its marks are the means around their 10% and 90% points. Its count includes its share of the bonds, so a formally empty shell has one too.", "Energies are from the valence-band top, and states are counted down to −12 eV, or −17 for Rb 4p, Yb 5d, Bi 6s and Bi 6p. A shell may have gaps between its marks, so its centre is a mean and needn't be a level. Weight in a distant band can pull a mark far out, and the centre too.", "The shares of the highest filled and the lowest empty state are means over any states that are degenerate with them. Those within 0.3 eV can differ, since a flatter band nearby can outweigh that state.", "The rest of the states lies in shells that aren't named, such as most elements' outer s, or in no orbital, as between the atoms. Most metals' empty p shells aren't projected on, so their neighbours' counts and shares take in part of that weight.", "The d shell of Yb is wide enough to take in part of the neighbours' states, so its weight in the filled states can be too high.", "These states are calculated without spin–orbit coupling, which would split Bi 6p, Rb 4p and Yb 4f, and could mix or swap the make-up of the band edges.", "The remaining notes are on the crystal's structure and ground state.", "r²SCAN binds trivalent Yb too weakly, by about 0.6 eV for each Yb atom beyond its usual error, and divalent YbCl₂ by 0.4, in our tests against measurement.", "r²SCAN puts ytterbium's filled 4f states too high, so the real gap may be much wider than r²SCAN's.", "With spin–orbit coupling a gap in r²SCAN+rVV10 is usually too narrow, so it needn't be nearer the real one than the gap without."], "structure": {"cell": {"a": 5.128, "c": 8.686}, "sites": [["Rb", "2g", 0, 0.5, 0.3571], ["Yb", "1a", 0, 0, 0], ["Mg", "1b", 0.5, 0.5, 0], ["Bi", "2g", 0, 0.5, 0.7991]], "relaxed_in": "r²SCAN+rVV10", "starting_structure": "a calculated one from the Open Quantum Materials Database"}, "values": {"filled_shells": {"Rb 4p": {"electrons_per_atom": 6.0, "centre_eV": -13.1, "lower_mark_eV": -13.2, "upper_mark_eV": -13.0}, "Yb 5d": {"electrons_per_atom": 1.8, "centre_eV": null, "lower_mark_eV": null, "upper_mark_eV": -1.6}, "Yb 4f": {"electrons_per_atom": 13.9, "centre_eV": -0.05, "lower_mark_eV": -0.1, "upper_mark_eV": 0.0}, "Bi 6s": {"electrons_per_atom": 1.7, "centre_eV": -10.87, "lower_mark_eV": -11.1, "upper_mark_eV": -10.1}, "Bi 6p": {"electrons_per_atom": 4.3, "centre_eV": -2.27, "lower_mark_eV": -3.7, "upper_mark_eV": -1.6}}, "shares_within_0.3_eV_of_the_valence_band_top_percent": {"Yb 4f": 98, "Bi 6p": 1, "the rest": 1}, "shares_within_0.3_eV_of_the_conduction_band_bottom_percent": {"Yb 4f": 37, "Bi 6s": 12, "Bi 6p": 8, "Yb 5d": 3, "the rest": 39}, "shares_of_the_highest_filled_state_percent": {"Yb 4f": 98, "Bi 6p": 2, "Yb 5d": 1}, "shares_of_the_lowest_empty_state_percent": {"Yb 4f": 73, "Bi 6s": 7, "Bi 6p": 1, "the rest": 19}}, "ground_state": {"method": "r²SCAN+rVV10", "program": "our DFT code", "energy_above_hull_meV_per_atom": 0, "magnetic_order": "none"}, "notes_on_the_results": {"notes": ["Part of Yb 5d lies far down, among the s bands, which pull its lower mark down to −10.9 eV, and can pull its centre too, which comes out at −3.70 eV, so neither is given as a value.", "The highest energy at which Rb 4p holds most of the states is −12.97 eV, and the next band begins 1.65 eV above that.", "The remaining notes are on the crystal's structure and ground state.", "Spin–orbit coupling takes the ground state's density of states at the Fermi level from 0.00 to 2.16 per eV per atom."]}, "run_times": {"this_property": ["Our DFT code, r²SCAN+rVV10 single point with density of states (6 atoms, 144 k-points, 847-point k-mesh for the density of states): 20 s on 16 vCPUs (Intel Xeon)."]}}